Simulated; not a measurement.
{"formula": "Sr2MgMoO6", "space_group": "I4/m", "property": "point defect", "of": {"defect": "Mn on Mg's site"}, "method": {"name": "HSE06 supercell at one k-point, with the atoms held where r²SCAN left them after a search in PBEsol, and corrected for its size", "program": "VASP 6.6.1, with our DFT code for the band gap and the permittivities, and pydefect 0.10.1 for the correction", "known_error": "Twelve levels of V to Ni in five semiconductors, none an oxide or halide, lay 0.2 eV too near the valence band on average and up to 0.75."}, "notes": ["Charges from +5 to −1 were calculated, in a supercell of 60 atoms whose images lie 9.6 Å apart. There, at one mean-value k-point, away from Γ, VASP relaxed 34 defect structures with PBEsol, and then, with r²SCAN, the best at each charge that the defect held. A relaxation stops, often at its first step in the second functional, once it is predicted to gain under 4 meV more in the first or 8 meV in the second, and that gain is counted. One that runs out of steps may have up to 50 meV left. The size correction (after Kumagai and Oba) uses a static permittivity of 21 to 25 by axis.", "Only the nearest neighbours are listed, so longer bonds may be left out.", "In such a compound of Mo, HSE06's gap may be too wide as well as too narrow, and the levels' depths err with it.", "The remaining notes are on the crystal's structure and ground state.", "A measured crystal that otherwise matches it is reported with a distortion to a lower symmetry, which the calculated one lacks.", "The gap in r²SCAN is typically 20 to 30% too narrow, by our tests."], "caution": "Some of these results are doubtful; see the notes after them.", "values": {"host_band_gap_eV": 3.54, "stable_charges": null, "transition_levels": [{"charges": "+5/+4", "above_valence_band_eV": null, "below_conduction_band_eV": null}, {"charges": "+4/+2", "above_valence_band_eV": null, "below_conduction_band_eV": null}, {"charges": "+2/+1", "above_valence_band_eV": null, "below_conduction_band_eV": null}, {"charges": "+1/0", "above_valence_band_eV": null, "below_conduction_band_eV": null}]}, "structure": {"cell": {"a": 5.559, "c": 7.96}, "sites": [["Sr", "4d", 0, 0.5, 0.25], ["Mg", "2a", 0, 0, 0], ["Mo", "2b", 0, 0, 0.5], ["O", "4e", 0, 0, 0.259], ["O", "8h", 0.2239, 0.2946, 0]], "relaxed_in": "r²SCAN", "starting_structure": "a calculated one from the Materials Project"}, "ground_state": {"method": "r²SCAN", "program": "our DFT code", "energy_above_hull_meV_per_atom": 0, "magnetic_order": "none"}, "notes_on_the_results": {"notes": ["VASP then ran HSE06 on six of the defect's structures and on the perfect cell, with the atoms held. Those are the states that were stable in r²SCAN or might become so, with any other spin that lay lowest in PBEsol but that neither of the two could hold, and the hybrid hasn't tested any other charge. The valence-band top is the perfect cell's highest level, moved by r²SCAN's step from its k-point to the true top, and the gap of 3.5 eV is HSE06's by our DFT code.", "As the Fermi level rises through the gap, the defect's charge seems to go from +5 to +4, then +2, then +1, then 0. (+5/+4) isn't settled, and came out 0.32 eV above the valence-band top and 3.22 eV below the conduction-band bottom. (+4/+2) isn't settled, and came out 0.47 eV above the valence-band top and 3.07 eV below the conduction-band bottom. It takes more than one electron at once, but there the charge +3 lies 0.01 eV higher, so near that a negative U isn't shown. (+2/+1) isn't settled, and came out 2.34 eV above the valence-band top and 1.20 eV below the conduction-band bottom. (+1/0) isn't settled, and came out 2.77 eV above the valence-band top and 0.77 eV below the conduction-band bottom. No negative state was found to be stable in the gap.", "Counting from the valence-band top, the study from r²SCAN's energies, in the same gap, has (+5/+4) at 0.58 eV; (+4/+3) at 0.81 eV; (+3/+2) at 0.85 eV; (+2/+1) at 2.91 eV; (+1/0) at 2.99 eV.", "At a charge of +2, with three unpaired electrons and 95% of the atoms' spin on one Mn, it has 6 O at 1.91 to 1.95 Å, where Mg had 6 O at 2.06 Å. At a charge of +4, with three unpaired electrons and 58% of the atoms' spin on one Mn, it has 6 O at 1.84 to 1.91 Å, where Mg had 6 O at 2.06 Å. At a charge of +1, with four unpaired electrons and 94% of the atoms' spin on one Mn, it has 6 O at 1.91 to 2.07 Å, where Mg had 6 O at 2.06 Å. At a charge of +5, with two unpaired electrons and 50% of the atoms' spin on one Mn, it has 6 O at 1.79 to 1.90 Å, where Mg had 6 O at 2.06 Å. At a charge of 0, with five unpaired electrons and 92% of the atoms' spin on one Mn, it has 6 O at 2.08 Å, where Mg had 6 O at 2.06 Å.", "At a charge of +5, HSE06 leaves a force of 1.0 eV/Å, net of any in the perfect cell, on an atom, so that state might gain up to some tenths of an eV by relaxing.", "Where Mn has a partly filled d or f shell, its levels are less sure, since its structures and spins come from semilocal functionals, and a hybrid too can misplace such a shell. At a charge of +5 the host's own atoms have taken moments in the hybrid, which the runs without spin lack. That can make it far too stable, so these levels and energies can't be trusted. At a charge of +5 the correction for the cell's size is 0.1 eV. It takes the charge as a point, and hasn't been tested here at so high a charge, so what rests on that state is less sure than usual.", "In r²SCAN another spin lay about as low at a charge of +4 and +3. The hybrid may not have been run with that spin, so such a charge may be more stable than it seems here."]}, "run_times": {"this_property": ["Our DFT code, r²SCAN single point (10 atoms, 4×4×4 k-mesh): 7 s on 4 vCPUs (AMD EPYC).", "Our DFT code, HSE06 single point with band energies (10 atoms, 4×4×4 k-mesh, bands at 3 k-points): 27 s on 16 vCPUs (AMD EPYC).", "Our DFT code, r²SCAN single point with band energies (10 atoms, 6×6×6 k-mesh, bands at 4 k-points): 8 s on 4 vCPUs (AMD EPYC).", "Our DFT code, r²SCAN DFPT Γ-point phonons, permittivity and Born charges with their ground state (10 atoms, 5×5×5 k-mesh, further k-points of its own for the field's response): 13 s on 16 vCPUs (AMD EPYC).", "pydefect, finite-size charge corrections, 44 runs: 1 to 4 s each on 4 vCPUs, summing to 1.9 min.", "Its runs, timed or not, include those on the perfect crystal, and the semilocal search for the defect's structures."]}}